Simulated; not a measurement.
{"formula": "AcGaO3", "space_group": "Pm-3m", "property": "effective masses", "method": {"name": "r²SCAN without spin–orbit coupling or phonons, as the bare bands' conductivity masses, averaged over each edge's carriers at 300 K", "program": "The DFT code and BoltzTraP2 26.3.1", "known_error": "In our tests against HSE06 with spin–orbit coupling, r²SCAN's mean masses were 8% off for the electrons of 12 semiconductors and 13% off for the holes of nine, which were mostly too light."}, "notes": ["The distance to the next band is the least at one k-point, among the states within 0.1 eV of the edge.", "Spin–orbit coupling on its heavy atoms can change the masses markedly.", "Coordinates of k are in the reciprocal axes of the conventional cell.", "The remaining notes are on the crystal's structure and ground state.", "The gap in r²SCAN is typically 20 to 30% too narrow, by our tests."], "caution": "Some of these results are doubtful; see the notes after them.", "structure": {"cell": {"a": 3.944}, "sites": [["Ga", "1a", 0, 0, 0], ["Ac", "1b", 0.5, 0.5, 0.5], ["O", "3d", 0.5, 0, 0]], "relaxed_in": "r²SCAN", "starting_structure": "a calculated one from the Materials Project"}, "values": {"electron_mass_mₑ": 0.28, "electron_density_of_states_mass_mₑ": 0.28, "effective_density_of_conduction_states_at_300_K_per_cm3": 3.7e+18, "conduction_bottom_at": "Γ", "distance_to_the_next_conduction_band_eV": 0.65, "hole_mass_mₑ": 1.3, "hole_density_of_states_mass_mₑ": 13, "effective_density_of_valence_states_at_300_K_per_cm3": 1.2e+21, "valence_top_at": "near k = (0.29, 0.29, 0)", "distance_to_the_next_valence_band_eV": 0.0}, "ground_state": {"method": "r²SCAN", "program": "dft", "energy_above_hull_meV_per_atom": 0, "magnetic_order": "none"}, "notes_on_the_results": {"notes": ["With spin–orbit coupling the valence top is at Γ, so the holes' masses may differ from these."]}, "run_times": {"this_property": ["r²SCAN single point with band energies, 6 runs (5 atoms, 128 k-points): from 5 s (bands at 44 k-points) to 15 s (bands at 320 k-points) on 4 vCPUs (Intel Xeon), summing to 73 s.", "BoltzTraP2, band interpolation and Boltzmann transport (5 atoms, 6 bands, 700 irreducible k-points): 47 s on 4 vCPUs (AMD EPYC).", "Together these used 8.0 vCPU-minutes."]}}